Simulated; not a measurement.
{"fragment": "Ni(CH2CHCH2)2", "formula": "NiC6H10", "covered_by": "H*, 3 in the cell, or 2.6 a nm²", "face": "NiSi(111)", "about": "Part of a network of reactions for the thermal atomic layer deposition of NiSi on itself. The slab was cut from the crystal at rev-vdW-DF2's lattice (a = 5.156, b = 3.364, c = 5.600 Å), and is 8.2 Å thick, with its lowest 57% of atoms held and Ni and Si outermost. In rev-vdW-DF2 it had the lowest surface energy, by only 1 to 3%, of 39 endings of 9 low-index faces that aren't polar, each in its smallest cell, at chemical potentials midway between those of the film's equilibria with its two neighbouring solids. In rev-vdW-DF2's tests of this slab with Cl, CO and an adatom, a finer k-mesh than the energies' moved an energy of adsorption by up to 0.01 eV (0.8%), a wider cell (where the site was the same) by 0.009 eV (0.7%), and more held layers by 0.03 eV (2.3%), where the percentages are of those energies' mean size.", "method": "Plane-wave PAW DFT in our DFT code. rev-vdW-DF2 made the structures and vibrations, from starts that learned potentials proposed, and r²SCAN+rVV10, optB88-vdW and RPBE are single points on those structures. optB88-vdW is close kin to rev-vdW-DF2, so their agreement shows little. RPBE has no dispersion, so it binds large fragments too weakly, to the slab and to each other. A star marks what is adsorbed. Energies are electronic, with no zero-point energy unless they say so. PET-MAD ran with D3 dispersion. The slab is Ni42Si48, with its lowest 51 atoms held, in a cell of 1.16 nm² by 25 Å, with a dipole correction. Its k-mesh is 2×2 shifted for structures and 3×3 shifted for energies, which are extrapolated from a Gaussian smearing of 0.2 eV. Each energy had a search for lower electronic states. rev-vdW-DF2's also tested for a magnet, and the other methods have spin only where it found one. In a bond or a structure the slab's atoms are marked (s) and the layer's (l), and z is from the slab's highest atom under the layer alone. Atoms count as bonded within 1.22 times the sum of their covalent radii plus 0.1 Å, and hollows of different stacking aren't told apart. Wavenumbers are with the slab held still, so by the reduced mass the stretch of a bond to one of its atoms is too low, by up to about half where that atom is much the lighter. The layer is held still too, so the stretch of a heavy atom's bond to one of its light atoms can be several times too low. The layer's copies are spectators, and whatever the equation names is added to them. Every structure has that same count, which stay whole on the slab but are arranged anew, and its energy is taken against the layer alone, as its own search arranged it, which needn't be the lowest way. What is added can squeeze the spectators into the rest of a small cell, which can cost more than on a wide face at this coverage. Only a metal atom that is added, bare or in a complex, may bond to spectators, and not if one of its ligands is their like. Any other bond to one counts as another species, and so as another step. Whether such a layer would form, or last at a process's temperature, isn't tested here.", "the_layer_alone_in_rev-vdW-DF2": {"copies_by_their_bonds": {"H to 1 Si": 3}}, "known_errors": ["Against 9 binding energies of H, O and small molecules on Ru, Rh and Ir, derived from measurements, the mean absolute error was 0.33 eV (29% of the mean size) in rev-vdW-DF2, 0.49 (43%) in r²SCAN+rVV10, 0.33 (29%) in optB88-vdW and 0.29 (25%) in RPBE. In rev-vdW-DF2, all of them were too strong. RPBE's error is mostly that of NH₃ and two alkanes, which it binds too weakly or not at all. In rev-vdW-DF2, 7 differences between them of over 0.2 eV (0.61 on average) were 25% off, and 100% had the right sign. So rev-vdW-DF2 missed our pass mark (0.2 eV and 25%, with differences under 50% off and 85% right in sign). Trends between faces are barely tested. No measured case had a halogen, a precursor or a large ligand, or was on Mo or a compound.", "In all 26 whole reactions that were checked against tabulated enthalpies (of metal halides, carbonyls and RuO₄), all four methods put the way from the gaseous precursor to the film too far uphill, by a mean 1.6 to 1.9 eV a molecule (47% to 57% of the mean size). Their spread doesn't show this error, and how it's shared among the steps is unknown.", "That check is of clean faces. Among spectators only two values were checked, water's binding among O on Ru and CO's barrier to burning among O on Rh (with 0.44 of a layer, against the measured 0.5), and the mean absolute error was 0.18 eV (20% of the mean size) in rev-vdW-DF2, 0.33 (37%) in r²SCAN+rVV10, 0.18 (21%) in optB88-vdW and 0.27 (30%) in RPBE. These are too few for a pass.", "A lower arrangement may exist. A fragment that is no step's reactant has seldom had such a start.", "Of 161 random states and tops on covered faces, a search twice as long from another seed found one lower by over 0.1 eV for 29 (18%), by 1.12 eV at most, and only a higher one for 25. It found one for 1 of the 2 that had none.", "In 14 random cases with no spin in the narrower cells, VASP's r²SCAN+rVV10 gave the saddles' heights over their two ends within 0.008 eV of this program's on average (1.0% of their mean size), and 0.04 eV at worst."], "search": "The learned potential PET-MAD relaxed 56 starts, and then 32 changes to the lowest. The starts brought the free molecule down onto the layer or into a hole in it, or took its poses from the clean face, so a lower form may lie behind a barrier. Another learned potential relaxed the lowest again. DFT relaxed 5 of the proposed structures.", "reaction": "Ni(CH2CHCH2)2(g) → Ni(CH2CHCH2)2*", "its_energy_eV": {"covered": {"rev-vdW-DF2": -2.32, "r²SCAN+rVV10": -2.58, "optB88-vdW": -2.35, "RPBE": -0.67, "range": "1.91 eV, 96% of their mean size (0.26 eV without RPBE)", "signs": "agree"}, "clean": {"rev-vdW-DF2": -3.2, "r²SCAN+rVV10": -3.56, "optB88-vdW": -3.25, "RPBE": -1.78}}, "rise_from_the_clean_face_eV": {"rev-vdW-DF2": 0.89, "r²SCAN+rVV10": 0.98, "optB88-vdW": 0.89, "RPBE": 1.11, "range": "0.22 eV, 23% of their mean size (0.09 eV without RPBE)", "signs": "agree"}, "entrance": "PET-MAD pressed the molecule through the layer onto the slab and lifted it off in several ways, and DFT relaxed only the highest point of the lowest one or two, with the height of its centre held and springs that keep its bonds from stretching far, which can raise it. A point whose layer then moved by over 0.8 Å is passed over, so the easiest way in may be lower. It lay 3.8 Å from the slab, and at -0.28 eV against the free molecule in rev-vdW-DF2. So no clear barrier over the gas was seen, but the potential may hide one further in.", "in_rev-vdW-DF2": {"bonded": "Ni to 3 Si; C to 1 Si (×2)", "bonded_on_the_clean_face": "Ni to 2 Ni and 1 Si; C to 1 Si (×2)", "bonds_to_the_slab_Å": {"Ni1–Si(s)": [2.18, 2.24, 2.76], "C2–Si(s)": [1.93], "C15–Si(s)": [1.98]}, "own_bonds_Å": {"Ni1–C5": 2.15, "C2–C5": 1.5, "Ni1–C7": 2.16, "C5–C7": 1.38, "Ni1–C10": 2.12, "Ni1–C13": 2.29, "C10–C13": 1.39, "C13–C15": 1.48}, "bader_charge_e": -1.34, "bader_charges_e": {"Ni1": -0.06, "C2": -0.6, "C5": -0.09, "C7": -0.13, "C10": -0.13, "C13": -0.06, "C15": -0.54}, "work_function_eV": {"the_layer_alone": 4.91, "with_it": 4.17}, "to_the_nearest_spectators_Å": ["H16–H(l) 2.22", "H17–H(l) 2.69", "H3–H(l) 3.88"], "structure_Å": "Ni1 0.00 0.00 1.20; C2 1.91 2.08 1.97; H3 2.88 1.73 2.34; H4 1.87 3.18 2.12; C5 0.77 1.38 2.65; H6 1.00 0.77 3.53; C7 -0.54 1.72 2.38; H8 -0.75 2.58 1.73; H9 -1.36 1.42 3.03; C10 0.03 -1.65 2.53; H11 0.60 -1.18 3.33; H12 0.45 -2.58 2.16; C13 -1.34 -1.42 2.39; H14 -1.80 -0.61 2.97; C15 -2.28 -2.38 1.77; H16 -1.92 -3.41 1.87; H17 -3.26 -2.31 2.26; Si(s) -1.53 0.74 -0.26; Si(s) 0.30 -1.45 -0.41; Si(s) 1.88 1.69 0.08; Si(s) -2.71 -2.22 -0.16; H(l) -0.20 -4.75 1.43; H(l) -5.65 -1.39 1.44; H(l) 6.58 1.99 1.18"}, "run_times": ["a search for a fragment's layers with the learned potential PET-MAD (117 atoms): 1,780 s on 16 vCPUs (AMD EPYC).", "anneals by molecular dynamics, and relaxations with a learned potential, and not DFT (93 atoms): 86 s on one shared H100.", "relaxations with a learned potential, and not DFT, 2 runs (93 to 110 atoms): 1 s each on one shared H100.", "rev-vdW-DF2 relaxation of a slab in our DFT code, 10 runs (93 to 110 atoms): 55 to 237 s each on 16 vCPUs (AMD EPYC, Intel Xeon).", "rev-vdW-DF2 single point on a slab in our DFT code, with a search for lower electronic states, 8 runs (93 to 110 atoms): 27 to 1,269 s each on 16 vCPUs (AMD EPYC, Intel Xeon).", "a search for a fragment's poses with the learned potential PET-MAD (107 atoms): 1,981 s on 16 vCPUs (AMD EPYC).", "a search for a fragment's poses among spectators with the learned potential PET-MAD (110 atoms): 849 s on 16 vCPUs (Intel Xeon).", "r²SCAN+rVV10 single point on a slab in our DFT code, with a search for lower electronic states, 4 runs (93 to 110 atoms): 135 to 286 s each on 16 vCPUs (AMD EPYC, Intel Xeon).", "optB88-vdW single point on a slab in our DFT code, with a search for lower electronic states, 4 runs (93 to 110 atoms): 81 to 150 s each on 16 vCPUs (Intel Xeon).", "RPBE single point on a slab in our DFT code, with a search for lower electronic states, 4 runs (93 to 110 atoms): 36 to 140 s each on 16 vCPUs (AMD EPYC, Intel Xeon).", "rev-vdW-DF2 force constants of an adsorbate by finite differences in our DFT code, 3 runs (110 atoms): 484 to 1,293 s each on 16 vCPUs (AMD EPYC, Intel Xeon).", "rev-vdW-DF2 relaxation with a molecule's height held in our DFT code, with the learned potential PET-MAD choosing the steps, 2 runs (110 atoms): 160 to 219 s each on 16 vCPUs (AMD EPYC)."]}